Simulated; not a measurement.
{"subject": "Segregation of Ca to the coincidence interface of Mo(001) with TiN(001)", "series": ["Guests at the coincidence interface of Mo(001) with TiN(001), in which the guest changes", "Ca at the interfaces of Mo (bcc), in which the other material or the faces that meet changes"], "method": "Plane-wave PAW r²SCAN, at a cutoff of 510 eV, with no spin–orbit coupling, zero-point energy or entropy. The periodic cell has 146 sites and one guest for every 0.79 nm² of the interface, 8.9 Å from its images. Its size is fixed, and its second interface, whose atoms are held, is 15.0 Å away across the Mo. The learned potential PET-MAD proposed forms at the interface from 28 starts. r²SCAN relaxed 5 of those forms, mostly the likeliest to be lowest. The perfect crystal, in a cell of 128 sites, was searched likewise. The starts had the guest both on sites and in holes, and an atom that it replaces goes to the perfect crystal. The interface has more symmetry than the whole cell, so some of the forms that were relaxed may be near copies. Only the lowest of any that match is listed. A guest beside a vacancy wasn't tried, and a large one may lie lower there. Nor was it tried on the sites of the TiN or inside that, where it may lie lower. Relaxations ran to 0.015 eV/Å, looser than the program's default, on 5 k-points with a Gaussian smearing of 0.25 eV. Each energy is a single point on 33 k-points, at a smearing of 0.15 eV, with a search for lower electronic states, extrapolated to no smearing. In those the program solves a few k-points and interpolates to the rest, which isn't its default, and the search's trials take a coarser mesh. The other cells' meshes are about as dense. The other methods are such single points on r²SCAN's lowest structures, scaled to their own volume of Mo: PBEsol (480 eV, lengths × 0.9932) and RPBE (480 eV, lengths × 1.008). Neighbours are an element's atoms up to 1.25 times as far as its nearest. A segregation energy is a form's energy less that of the guest's lowest form in the perfect crystal, so a negative one means that the interface binds it. Whether the guest would dissolve or precipitate isn't tested.", "known_errors": "In our tests on 6 cases at interfaces, twice the area moved the lowest segregation energy by 0.04 eV on average (8% of the mean size, and at most 0.11 eV), and the change in the work of separation by 0.07 eV on average (8% of the mean size, and at most 0.18 eV). Harder searches on other potentials found a form over 0.05 eV lower, in the bulk or at the interface, in none of 20 random cases, and on the faces in 4 of 20. None of those tests had a compound wire or SiO2. ", "lab_check": "Too few measurements could be compared to pass or fail our segregation energies at interfaces. Against the only one, a loosely measured enthalpy at Al's interface with Al₂O₃, r²SCAN bound the guest too weakly, by 57% of the measured size.", "clean_interface": {"method": "r²SCAN", "surface_cells_of_wire_and_partner": [8, 9], "angle_between_their_shortest_lattice_vectors_deg": 45.0, "wire_strain_percent": 0, "partner_principal_strains_percent": [-0.7, -0.7], "wire_thickness_A": 15.0, "partner_thickness_A": 8.7, "wire_atoms_in_a_full_layer": 8, "wire_atoms_added_at_the_interface": 2, "wires_outer_layers": [{"atoms": 10, "spacing_from_the_partners_first_layer_A": 2.23}], "pairs_across_the_interface": {"Mo-N": {"shortest_A": 2.03, "within_2.7_A": {"pairs_per_nm2": 11.3, "mean_A": 2.19}}, "Mo-Ti": {"shortest_A": 2.56, "within_3.77_A": {"pairs_per_nm2": 46.6, "mean_A": 3.04}}}, "work_of_separation_J_m2": 2.38, "parted_face": "The faces keep the interface's own arrangement or number of atoms, so they aren't both perfect.", "work_of_adhesion_against_a_perfect_face_J_m2": 2.26, "work_of_parting_one_layer_within_the_wire_J_m2": 4.89, "found_by": "learned potentials' searches over translations and the number of the wire's atoms, with the lowest forms relaxed in r²SCAN. The orientation and termination were chosen, and the interface was kept sharp."}, "in_the_perfect_crystal": [{"form": "in place of Mo", "r²SCAN": {"site_without_the_guest": {"neighbours": "14 Mo at a mean 2.91 Å", "Voronoi_volume_A3": 15.6}, "guest_to_neighbours_A": {"Mo": [2.81, 2.81, 2.81, 2.81, 2.81, 2.81, 2.81, 2.81, 3.17, 3.17, 3.17, 3.17, 3.17, 3.17]}, "guest_Voronoi_volume_A3": 16.8, "largest_move_of_the_host_A": 0.08, "guest_Bader_charge_e": 1.05}}], "at_the_interface": [{"form": "in place of Mo, 1.3 Å from the plane (the roomiest site)", "r²SCAN": {"site_without_the_guest": {"neighbours": "1 N at a mean 2.35 Å, 9 Mo at a mean 3.00 Å and 4 Ti at a mean 3.19 Å", "Voronoi_volume_A3": 17.7}, "guest_to_neighbours_A": {"N": [2.37], "Mo": [2.96, 2.96, 2.96, 2.97, 3.2, 3.2, 3.2, 3.2, 3.44, 3.47, 3.47, 3.47, 3.47], "Ti": [3.17, 3.17, 3.17, 3.17]}, "guest_Voronoi_volume_A3": 19.2, "largest_move_of_the_host_A": 0.17, "guest_Bader_charge_e": 1.24, "segregation_energy_eV": -2.53}}, {"form": "in place of Mo, 1.2 Å from the plane", "r²SCAN": {"site_without_the_guest": {"neighbours": "1 N at a mean 2.30 Å, 7 Mo at a mean 2.82 Å and 4 Ti at a mean 3.15 Å", "Voronoi_volume_A3": 16.3}, "guest_to_neighbours_A": {"N": [2.38], "Mo": [2.85, 2.85, 2.95, 2.95, 3.03, 3.24, 3.24, 3.46, 3.5, 3.52], "Ti": [2.93, 3.19, 3.2, 3.39]}, "guest_Voronoi_volume_A3": 19.1, "largest_move_of_the_host_A": 0.47, "guest_Bader_charge_e": 1.19, "segregation_energy_eV": -1.92}}, {"form": "in place of Mo, 1.1 Å from the plane", "r²SCAN": {"site_without_the_guest": {"neighbours": "1 Ti at a mean 2.56 Å, 9 Mo at a mean 2.73 Å and 4 N at a mean 3.54 Å", "Voronoi_volume_A3": 15.3}, "guest_off_that_site_A": 0.72, "guest_to_neighbours_A": {"Ti": [2.55], "N": [2.94, 2.95, 2.96, 2.97], "Mo": [2.98, 2.98, 2.99, 2.99, 3.08, 3.08, 3.08, 3.09, 3.4]}, "guest_Voronoi_volume_A3": 18.9, "largest_move_of_the_host_A": 0.71, "guest_Bader_charge_e": 1.19, "segregation_energy_eV": -1.89}}, {"form": "in place of Mo, 0.8 Å from the plane (the tightest site)", "r²SCAN": {"site_without_the_guest": {"neighbours": "1 N at a mean 2.03 Å and 4 Mo at a mean 2.58 Å", "Voronoi_volume_A3": 15.1}, "guest_to_neighbours_A": {"N": [2.31], "Mo": [2.56, 2.75, 3.01, 3.03, 3.14, 3.15], "Ti": [3.0, 3.0, 3.23, 3.24]}, "guest_Voronoi_volume_A3": 18.7, "largest_move_of_the_host_A": 0.5, "guest_Bader_charge_e": 1.1, "segregation_energy_eV": -0.74}}], "lowest_form": {"segregation_energy_eV": {"r²SCAN": -2.53, "PBEsol": -2.31, "RPBE": -2.38}, "agreement": "The methods agree on the sign. In r²SCAN, PBEsol and RPBE the interface binds the guest. They span 0.22 eV, or 9% of the largest."}, "cohesion": {"method": "The cell is parted between its two materials by 13 Å of vacuum, with a dipole correction, and relaxed. The change in the work of separation is the guest's energy on the faces less that in its lowest form at the interface (Rice and Wang's measure), so a positive one strengthens it and a negative one embrittles it. This is ideal brittle parting, with no plasticity, and it matters only as far as the guest gathers there. r²SCAN relaxed 5 of the potential's forms on the faces. Some places that would also draw an added Mo atom out of the perfect crystal aren't counted for an added guest. The two materials stay joined at the cell's second interface.", "lab_check": "This sort missed its lab check, of the sign of a guest's effect on adhesion. With the guest in the lowest form that counted on either face, r²SCAN (in some cases r²SCAN+rVV10) had the right sign in 12 of 13 cases where it lowers a measured adhesion, and in 6 of 11 where it raises one (3 of 11 before we found values on oxides' faces unsound, and stopped counting them). With the guest kept on the wire's face those were 9 of 13 and 9 of 11. Most of the measurements are loose, and a bare face can be far more reactive than a real one.", "with_the_guest_on_the_face_of_the_wire": {"form": "in place of Mo, 0.5 Å beneath the outermost plane of the face of Mo, though open to the vacuum", "r²SCAN": {"site_without_the_guest": {"neighbours": "6 Mo at a mean 2.76 Å"}, "guest_off_that_site_A": 1.0, "guest_to_neighbours_A": {"Mo": [3.25, 3.25, 3.29, 3.29, 3.34, 3.41, 3.41, 3.46, 3.91]}, "largest_move_of_the_host_A": 0.1, "guest_Bader_charge_e": 1.33, "change_in_work_function_eV": -0.29, "segregation_energy_eV": -4.68}, "change_in_work_of_separation_eV_per_guest": {"r²SCAN": -2.15, "PBEsol": -2.19, "RPBE": -2.0}, "at_this_coverage": {"r²SCAN": {"J_m2": -0.43, "percent_of_the_clean_work": -18.2}}, "agreement": "The methods agree on the sign. In r²SCAN, PBEsol and RPBE it lowers the work of separation of the interface. They span 0.19 eV, or 9% of the largest."}, "with_the_guest_on_the_face_of_the_other_material": {"form": "added, 2.4 Å beyond the outermost plane of the face of TiN", "r²SCAN": {"guest_to_neighbours_A": {"N": [2.32]}, "largest_move_of_the_host_A": 0.08, "guest_Bader_charge_e": 0.61, "change_in_work_function_eV": 0.1, "segregation_energy_eV": -2.02}, "change_in_work_of_separation_eV_per_guest": {"r²SCAN": 0.5, "PBEsol": 0.41, "RPBE": 0.5}, "at_this_coverage": {"r²SCAN": {"J_m2": 0.1, "percent_of_the_clean_work": 4.2}}, "agreement": "The methods agree on the sign. In r²SCAN, PBEsol and RPBE it raises the work of this parting, which isn't the easiest. They span 0.09 eV, or 18% of the largest."}}, "structure": {"about": "The lowest form at the interface, relaxed in r²SCAN, in Å, from the guest outwards. The interface is normal to z.", "cell": [[6.301, 6.301, 0.0], [-6.301, 6.301, 0.0], [-0.391, -0.391, 23.641]], "atoms": "Ca 0.00 0.00 0.00; N -0.01 -0.01 2.37; Mo -1.54 1.55 -2.00; Mo -1.54 -1.54 -2.00; Mo 1.55 -1.54 -2.00; Mo 1.55 1.54 -2.01; Ti 0.00 2.06 2.40; Ti 2.06 0.00 2.40; Ti -2.07 0.00 2.40; Ti 0.00 -2.07 2.40; Mo 2.24 -2.25 0.36; Mo 2.25 2.25 0.36; Mo -2.25 2.25 0.36; Mo -2.25 -2.25 0.37; Mo 0.00 0.00 -3.44; Mo 0.00 -3.47 -0.06; Mo -3.47 0.00 -0.05; Mo 3.47 0.00 -0.05; Mo 0.00 3.47 -0.05; N 2.11 -2.11 2.38; N -2.11 2.11 2.38; N 2.11 2.11 2.39; N -2.11 -2.11 2.40; Ti 0.00 0.00 4.52; Mo 0.00 -3.19 -3.38; Mo -3.19 0.00 -3.38; Mo 0.00 3.19 -3.38; Mo 3.19 0.00 -3.38; N 4.18 0.00 2.19; N 0.00 4.18 2.19; N -4.18 0.00 2.21; N 0.00 -4.18 2.21; N 2.12 0.00 4.46; N 0.00 2.12 4.46; N -2.12 0.00 4.48; N 0.00 -2.11 4.48; Mo -4.67 1.63 -1.77; Mo 4.67 1.63 -1.76; Mo 1.63 4.67 -1.77; Mo 4.68 -1.63 -1.76; Ti -2.03 4.27 2.36; Ti -2.03 -4.27 2.38; Ti -4.27 -2.03 2.38; Ti -4.27 2.03 2.38; Ti -2.10 2.10 4.42; Ti 2.09 -2.10 4.42; Ti 2.10 2.10 4.43; Ti -2.10 -2.10 4.43; Mo -1.58 -1.58 -4.99; Mo -1.58 1.58 -5.01; Mo 1.58 -1.58 -5.01; Mo 1.58 1.58 -5.01; Mo -3.15 3.15 -3.37; Mo 3.15 3.15 -3.37; Ti 0.00 4.23 4.43; Ti 4.23 0.00 4.42; Ti 0.00 -4.23 4.45; Ti -4.23 0.00 4.45; Mo 0.01 6.31 -0.63; N 4.20 -2.10 4.41; N -2.10 -4.20 4.44; N -4.20 -2.10 4.44; N 2.10 -4.20 4.44; Mo 0.00 0.00 -6.54; N 0.00 0.00 6.58; Ti -6.30 0.00 2.03; Ti 2.12 -0.02 6.57; Ti -0.02 2.12 6.57; Ti -0.02 -2.11 6.62; Ti -2.11 -0.02 6.62; Mo -4.73 1.57 -4.95; Mo 4.73 1.58 -4.96; Mo 1.58 4.73 -4.96; Mo -1.57 4.73 -4.96; Mo 0.00 6.30 -3.42; N 2.10 2.10 6.56; N 2.09 -2.10 6.58; N -2.10 2.09 6.58; N -2.10 -2.10 6.60; Mo -3.16 0.00 -6.52; Mo 0.00 -3.16 -6.52; Mo 3.16 0.00 -6.53; Mo 0.00 3.16 -6.53; N 0.00 -6.30 4.39; N 4.20 0.01 6.55; N 0.01 4.20 6.55; N 0.00 -4.20 6.56; N -4.20 0.00 6.56; Mo 3.15 3.15 -6.52; Mo -3.15 3.15 -6.52; Ti 2.12 -4.18 6.56; Ti 4.19 -2.11 6.56; Ti -2.10 -4.17 6.57; Ti -4.18 -2.10 6.57; Mo -1.58 -1.58 -8.08; Mo -1.58 1.58 -8.13; Mo 1.58 -1.58 -8.13; Mo 1.58 1.58 -8.14; Ti 0.07 0.07 8.59; N 2.14 -0.01 8.72; N -0.01 2.14 8.72; Mo 0.00 6.30 -6.53; N -0.03 -2.11 8.83; N -2.11 -0.03 8.83; Ti 2.06 2.06 8.63; Ti -0.01 -6.31 6.57; Ti 2.05 -2.09 8.72; Ti -2.09 2.05 8.72; Ti -2.09 -2.09 8.72; Mo -4.73 1.57 -8.11; Mo 1.57 4.72 -8.12; Mo 4.73 1.57 -8.12; Mo -1.57 4.73 -8.14; Ti 4.21 0.02 8.64; Ti 0.02 4.21 8.64; Ti 0.05 -4.26 8.62; Ti -4.26 0.05 8.62; Mo 0.01 0.01 -9.65; N 4.21 -2.09 8.52; N 2.13 -4.17 8.71; N -2.13 -4.18 8.73; N -4.18 -2.12 8.73; Mo -3.17 0.01 -9.65; Mo 0.01 -3.17 -9.65; Mo 3.17 0.00 -9.67; Mo 0.00 3.16 -9.67; Mo 3.14 3.14 -9.66; Mo 3.16 -3.14 -9.67; N -0.02 -6.32 8.72; Mo -0.58 -0.58 10.95; Mo 2.65 -0.35 10.87; Mo -0.35 2.65 10.87; Mo -1.58 -1.58 -11.11; Mo -0.50 -3.31 10.92; Mo -3.32 -0.50 10.92; Mo 1.60 -1.57 -11.26; Mo -1.58 1.60 -11.26; Mo 1.58 1.58 -11.30; Mo -0.01 6.29 -9.67; Mo 2.92 2.92 10.88; Mo 2.65 -3.65 10.86; Mo -4.74 1.57 -11.28; Mo 1.56 4.73 -11.29; Mo 4.73 1.56 -11.29; Mo 4.72 -1.58 -11.34; Mo 5.97 -0.33 10.88"}, "run_times": ["relaxations with the learned potential PET-MAD, which propose the guest's sites, 3 runs (128 to 146 atoms): 87 to 224 s each on 16 vCPUs (AMD EPYC, Intel Xeon).", "r²SCAN relaxation, 15 runs (128 to 146 atoms): 151 to 1,807 s each on 8 vCPUs (AMD EPYC, AMD EPYC 9755, Intel Xeon).", "r²SCAN single point, with a search for lower electronic states, in the DFT code, 3 runs (128 to 146 atoms): 35 to 78 s each on one H200.", "r²SCAN single point, with a search for lower electronic states, in the DFT code, 6 runs (128 to 146 atoms): 684 to 1,914 s each on 16 vCPUs (AMD EPYC, Intel Xeon).", "PBEsol stresses of the perfect crystal, for its lattice, in the DFT code (1 atoms): 5 s on 16 vCPUs (AMD EPYC).", "PBEsol single point, with a search for lower electronic states, in the DFT code, 3 runs (128 to 146 atoms): 269 to 499 s each on 16 vCPUs (AMD EPYC, Intel Xeon).", "RPBE stresses of the perfect crystal, for its lattice, in the DFT code (1 atoms): 4 s on 16 vCPUs (AMD EPYC).", "RPBE single point, with a search for lower electronic states, in the DFT code, 3 runs (128 to 146 atoms): 164 to 448 s each on 16 vCPUs (AMD EPYC, Intel Xeon).", "PBEsol single point, with a search for lower electronic states, in the DFT code, 5 runs (146 to 147 atoms): 28 to 49 s each on one H100.", "RPBE single point, with a search for lower electronic states, in the DFT code, 2 runs (146 atoms): 24 to 34 s each on one H200.", "r²SCAN relaxation (146 atoms): 21 s on one H200.", "r²SCAN relaxation, 8 runs (146 to 147 atoms): 319 to 790 s each on 16 vCPUs (AMD EPYC, Intel Xeon).", "r²SCAN single point, with a search for lower electronic states, in the DFT code, 3 runs (146 to 147 atoms): 83 to 279 s each on one H100.", "RPBE single point, with a search for lower electronic states, in the DFT code, 3 runs (146 to 147 atoms): 41 to 54 s each on one H100."]}